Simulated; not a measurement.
{"formula": "GaSbS", "space_group": "Cmc2_1", "property": "optical response and colour of a metal", "method": {"name": "r²SCAN+rVV10", "program": "dft", "known_error": "In our tests on 21 metals, its reflectance near 633 nm missed the measured one by 4 percentage points in the median, but by 19 to 28 in copper, TiN and AuAl₂, and in an earlier test by 38 in VN."}, "notes": ["The spectrum is that of independent particles, without local fields or spin–orbit coupling. The free electrons' damping isn't calculated, but taken as 0.1 eV. The transitions between bands are smeared by 0.1 eV, and their lifetimes, which would smooth peaks and dips, are left out.", "The lowest plasmon is taken as the first energy at which ε₁ rises through zero with an ε₂ under 2, or under 5 if that zero is sharp. The strongest peak of energy loss can lie far higher."], "values": {"unscreened_plasma_energy_of_free_electrons_eV": 5.19, "least_unscreened_plasma_energy_over_polarisations_eV": 0.49, "polarisation_of_plasmon_and_onset": "along a", "lowest_plasmon_eV": 2.97, "interband_onset_eV": 0.42, "width_of_clear_window_above_plasmon_eV": 0.0, "reflectance_percent": {"450 nm": 33, "550 nm": 46, "633 nm": 57, "650 nm": 60}, "permittivity_at_633_nm": {"ε1": 0.89, "ε2": 2.3}, "dip_in_reflectance": {"wavelength_nm": 400, "reflectance_percent": 23}, "interband_ε2": {"0.5 eV": 4.9, "0.75 eV": 17, "1 eV": 6.3, "1.25 eV": 3.0, "1.5 eV": 2.2, "2 eV": 2.1, "3 eV": 4.5, "5 eV": 7.9}, "colour_CIELAB": {"L*": 74, "a*": 4, "b*": 16, "C*": 17}, "sunlight_absorbed_by_an_opaque_piece_percent": 43, "daylight_through_a_10_nm_film_percent": 57, "width_of_hyperbolic_range_eV": 2.31, "absorption_of_a_small_sphere_in_water_um2_per_um3": {"400 to 700 nm": 34, "700 to 1350 nm": 3.2}, "mean_interband_ε2_from_800_to_2500_nm": 8.1}, "structure": {"cell": {"a": 3.425, "b": 14.968, "c": 5.945}, "sites": [["Ga", "4a", 0, 0.1912, 0], ["Sb", "4a", 0, 0.0158, 0.0378], ["S", "4a", 0, 0.2159, 0.6046]], "relaxed_in": "r²SCAN+rVV10", "starting_structure": "a calculated one from the Alexandria database"}, "ground_state": {"method": "r²SCAN+rVV10", "program": "dft", "energy_above_hull_meV_per_atom": 98, "magnetic_order": "none"}, "notes_on_the_results": {"notes": ["A reflectance is a flat surface's at normal incidence, and the colour is that of its mirror reflection in daylight. They and ε are means over polarisations. The film is free-standing, and the sunlight is AM1.5G. The sphere is far smaller than the wavelength, and a value for a range is a mean over photon energy. The dip is the lowest clear local minimum from 390 to 750 nm, and its place is only rough.", "The crystal is so anisotropic that the film is calculated from the whole tensor of ε, and not from its mean. The film's value is the daylight that passes through flat grains which are much wider than the wavelength, averaged over all their orientations, for unpolarised light that falls face on. A single crystal 10 nm thick would pass 42 to 71%, depending on its orientation. A film whose grains are far smaller than its thickness would pass 56%, by Bruggeman's effective medium. We haven't tested either model of the grains against a measured film, and grains of a size between them can give a value outside both.", "The free electrons' plasma energy is 5.19 eV (6.5 along a, 0.5 along b and 6.2 along c). The plasmon is given for light polarised along a, where the crystal conducts best. With the transitions between bands, the lowest plasmon lies at 2.97 eV, where that polarisation's ε₁ rises through zero and ε₂, with the free electrons' part, is 1.3. By axis, the lowest plasmons are: 2.97 eV along a, none under 8 eV (a zero at 0.11 eV is too damped) along b and none under 8 eV (a zero at 2.37 eV is too damped) along c.", "Up to 8 eV, the mean ε₂ of the transitions between bands has local peaks of 19 at 0.7 eV and 11 at 3.8 eV. For light polarised along a, the ε₂ of the transitions between bands first reaches 1 at 0.42 eV. It is over 1 at the plasmon, so no clear window, in which it would stay under 1, opens there.", "At 633 nm, by axis, ε is −7.2 + 2.4i along a, 14 + 1.4i along b and −3.6 + 3.2i along c. Depending on the polarisation, it reflects 82% along a, 33% along b and 58% along c, a contrast of 49 points.", "Between 0.5 and 5 eV, a small sphere of it in water absorbs with its most prominent peak at 2.36 eV, where its cross-section for each volume is 55 μm² per μm³ and ε is −3.4 + 2.0i for the polarisation that absorbs most. The sphere's plasmon needs ε₁ near −3.5 and a small ε₂.", "From 0.3 eV, the lowest energy that is looked at, to 2.61 eV the crystal is hyperbolic: ε₁ is negative for one polarisation and positive for another, and in both larger in size than ε₂. The loss matters least at 1.24 eV, where ε is −26 + 6.1i along a, 11 + 0.33i along b and −23 + 6.8i along c. Its upper end is set by the negative ε₁, and just beyond it ε is −1.7 + 1.7i along a."]}, "run_times": {"this_property": ["r²SCAN+rVV10 single point with independent-particle optics (6 atoms, 400 k-points, 78 bands, k·p interpolation between the k-points): 64 s on 4 vCPUs (AMD EPYC)."]}}